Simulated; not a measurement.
{"formula": "Cs3BaMg2F9", "space_group": "P-3m1", "property": "orbital make-up of the electronic states", "method": {"name": "r²SCAN, with Löwdin's projections of the states", "program": "our DFT code", "known_error": "In our tests on 61 crystals, our DFT code and VASP agreed within 0.05 eV on a centre and 1 point on a share nine times in ten, but another choice of orbitals often changes a share by 10 to 60% of itself, and typically moves a centre by 0.1 eV, or by 0.3 for an early metal's d and 0.7 for a metal's p."}, "notes": ["Our DFT code projects the states on free atoms' orbitals, made orthogonal by Löwdin's method, and our own script averages over energy, so counts and shares are approximate.", "A shell's centre is the mean energy of the middle 80% of its filled states, over all its element's atoms, and its marks are the means around their 10% and 90% points. Its count includes its share of the bonds, so a formally empty shell has one too.", "What a shell has below the lowest energy that is counted, as in the 2s bands of N, O and F, is left out, so its count can be short.", "Energies are from the valence-band top, and states are counted down to −12 eV, or −17 for Cs 5p and Ba 5p. A shell may have gaps between its marks, so its centre is a mean and needn't be a level. Weight in a distant band can pull a mark far out, and the centre too.", "The shares of the highest filled and the lowest empty state are means over any states that are degenerate with them. Those within 0.3 eV can differ, since a flatter band nearby can outweigh that state.", "The empty d shell of Ba is projected on for the shares, and not for the counts.", "The empty d shell of Cs isn't projected on, so the other atoms' shares take in part of that weight.", "The d shell of Ba is wide enough to take in part of the neighbours' states, so its weight in the filled states can be too high.", "These states are calculated without spin–orbit coupling, which would split Ba 5p and Cs 5p.", "The remaining notes are on the crystal's structure and ground state.", "The gap of a halide in r²SCAN is typically 25 to 35% too narrow, by our tests."], "caution": "Some of these results are doubtful; see the notes after them.", "structure": {"cell": {"a": 6.218, "c": 7.8}, "sites": [["Cs", "1a", 0, 0, 0], ["Cs", "2d", "1/3", "2/3", 0.321], ["Ba", "1b", 0, 0, 0.5], ["Mg", "2d", "1/3", "2/3", 0.8544], ["F", "3e", 0.5, 0, 0], ["F", "6i", 0.1851, 0.8149, 0.7022]], "relaxed_in": "r²SCAN", "starting_structure": "a calculated one from the Alexandria database"}, "values": {"filled_shells": {"Cs 5p": {"electrons_per_atom": 5.9, "centre_eV": -4.57, "lower_mark_eV": -4.9, "upper_mark_eV": -3.0}, "Ba 5p": {"electrons_per_atom": 5.9, "centre_eV": -8.78, "lower_mark_eV": -8.8, "upper_mark_eV": -6.6}, "F 2p": {"electrons_per_atom": 5.8, "centre_eV": -0.89, "lower_mark_eV": -2.2, "upper_mark_eV": -0.2}}, "shares_within_0.3_eV_of_the_valence_band_top_percent": {"F 2p": 95, "the rest": 4}, "shares_within_0.3_eV_of_the_conduction_band_bottom_percent": {"Ba 5d": 11, "F 2p": 2, "the rest": 87}, "shares_of_the_highest_filled_state_percent": {"F 2p": 93, "the rest": 7}, "shares_of_the_lowest_empty_state_percent": {"Ba 5d": 7, "F 2p": 1, "the rest": 92}}, "ground_state": {"method": "r²SCAN", "program": "our DFT code", "energy_above_hull_meV_per_atom": 44, "magnetic_order": "none"}, "notes_on_the_results": {"notes": ["The highest energy at which Cs 5p holds most of the states is −3.99 eV, and the next band begins 1.10 eV above that. The highest energy at which Ba 5p holds most of the states is −8.64 eV, and the next band begins 3.45 eV above that.", "The rest of the states lies in shells that aren't named, such as most elements' outer s, or in no orbital, as between the atoms. At the conduction-band bottom it is so large that the named shells are a poor description. Most metals' empty p shells aren't projected on, so their neighbours' counts and shares take in part of that weight."]}, "run_times": {"this_property": ["Our DFT code, r²SCAN single point with density of states, 2 runs (15 atoms, 100 k-points, 847-point k-mesh for the density of states): 14 to 15 s each on 16 vCPUs (Intel Xeon).", "Of these, the runs added for the analysis of the shells (methods run: r²SCAN) used 3.7 vCPU-minutes.", "Of these, the runs added for the analysis of the band edges (methods run: r²SCAN) used 4.0 vCPU-minutes.", "A calculation may also rest on runs that weren't added for it."]}}